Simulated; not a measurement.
{"formula": "Ag3SnTe4", "space_group": "I-42m", "property": "orbital make-up of the electronic states", "method": {"name": "r²SCAN+rVV10, with Löwdin's projections of the states", "program": "our DFT code", "known_error": "In our tests on 61 crystals, our DFT code and VASP agreed within 0.05 eV on a centre and 1 point on a share nine times in ten, but another choice of orbitals often changes a share by 10 to 60% of itself, and typically moves a centre by 0.1 eV, or by 0.3 for an early metal's d and 0.7 for a metal's p."}, "notes": ["Our DFT code projects the states on free atoms' orbitals, made orthogonal by Löwdin's method, and our own script averages over energy, so counts and shares are approximate.", "A shell's centre is the mean energy of the middle 80% of its filled states, over all its element's atoms, and its marks are the means around their 10% and 90% points. Its count includes its share of the bonds, so a formally empty shell has one too.", "Energies are from the Fermi level, and states are counted down to −12 eV, or −17 for Sn 5s, Sn 5p, Te 5s and Te 5p. A shell may have gaps between its marks, so its centre is a mean and needn't be a level. Weight in a distant band can pull a mark far out, and the centre too.", "Densities of states are of both spins, and are converged to about 5%, except beside narrow peaks and in dips. Those at the Fermi level are averaged over about 0.1 eV, so beside a steep edge they take in its tail.", "The rest of the states lies in shells that aren't named, such as most elements' outer s, or in no orbital, as between the atoms. Most metals' empty p shells aren't projected on, so their neighbours' counts and shares take in part of that weight.", "These states are calculated without spin–orbit coupling, which would split Sn 5p and Te 5p."], "structure": {"cell": {"a": 6.314, "c": 12.888}, "sites": [["Ag", "2a", 0, 0, 0], ["Ag", "4d", 0, 0.5, 0.25], ["Sn", "2b", 0, 0, 0.5], ["Te", "8i", 0.2475, 0.2475, 0.1268]], "relaxed_in": "r²SCAN+rVV10", "starting_structure": "a calculated one from the Alexandria database"}, "values": {"filled_shells": {"Ag 4d": {"electrons_per_atom": 9.8, "centre_eV": -4.04, "lower_mark_eV": -4.7, "upper_mark_eV": -2.4}, "Sn 5s": {"electrons_per_atom": 1.4, "centre_eV": -7.96, "lower_mark_eV": -11.9, "upper_mark_eV": -5.0}, "Sn 5p": {"electrons_per_atom": 2.2, "centre_eV": null, "lower_mark_eV": null, "upper_mark_eV": -1.6}, "Te 5s": {"electrons_per_atom": 1.8, "centre_eV": -11.18, "lower_mark_eV": -11.9, "upper_mark_eV": -7.1}, "Te 5p": {"electrons_per_atom": 4.5, "centre_eV": -2.52, "lower_mark_eV": -4.9, "upper_mark_eV": -0.4}}, "states_at_the_fermi_level_per_eV_per_atom": 0.52, "mean_states_per_eV_per_atom_in_ranges_from_the_fermi_level": {"−1.5 to 0 eV": 0.72, "−0.3 to 0 eV": 0.7, "0 to 0.3 eV": 0.34, "0 to 1.5 eV": 0.16}, "shares_at_the_fermi_level_percent": {"Te 5p": 77, "Ag 4d": 18, "Sn 5p": 1, "Te 5s": 1, "the rest": 3}, "states_at_the_fermi_level_per_eV_per_atom_of_its_element": {"Ag 4d": 0.24, "Sn 5s": 0.011, "Sn 5p": 0.05, "Te 5s": 0.006, "Te 5p": 0.8}}, "ground_state": {"method": "r²SCAN+rVV10", "program": "our DFT code", "energy_above_hull_meV_per_atom": 45, "magnetic_order": "none"}, "notes_on_the_results": {"notes": ["Part of Sn 5p lies far down, among the s bands, which pull its lower mark down to −11.2 eV, and can pull its centre too, which comes out at −4.23 eV, so neither is given as a value.", "Within 1.5 eV of the Fermi level the density of states, per eV and atom and averaged over about 0.1 eV, is highest (0.92) at −1.05 eV. It stays above half of that from −2.53 to +0.08 eV, which reaches beyond those 1.5 eV. Unaveraged, it is under 0.002, as in a gap or a very light band, from about +0.54 to +0.89 eV."]}, "run_times": {"this_property": ["Our DFT code, r²SCAN+rVV10 single point with density of states (8 atoms, 6×6×6 k-mesh, 12×12×12 k-mesh for the density of states): 41 s on 16 vCPUs (AMD EPYC)."]}}